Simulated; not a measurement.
{"formula": "Ag2HgI4", "space_group": "P-42m", "property": "point defect", "of": {"defect": "interstitial Ag"}, "method": {"name": "r²SCAN+rVV10 supercell at one k-point, searched from several starting structures in PBEsol, corrected for its size, and set against HSE06's band edges", "program": "VASP 6.6.1, with our DFT code for the band edges and the permittivity, and pydefect 0.10.1 for the correction"}, "notes": ["Charges from +3 to −1 were calculated, in a supercell of 56 atoms whose images lie 12.7 Å apart. There, at one mean-value k-point, away from Γ, VASP relaxed eleven defect structures with PBEsol, and then, with r²SCAN+rVV10, the best at each charge that the defect held. A relaxation stops, often at its first step in the second functional, once it is predicted to gain under 4 meV more in the first or 8 meV in the second, and that gain is counted. One that runs out of steps may have up to 50 meV left. The size correction (after Kumagai and Oba) uses a static permittivity of 8.7 to 9.2 by axis.", "By these energies the crystal can't form from I₂ at 1000 K and 1 bar (−1.06 eV for I), so, of the growths that its competing phases allow, the one that needs the least of that gas is taken, whether or not it is the best. These energies put the crystal 9 meV per atom above its competing phases of other formulas, which is within the functional's error, so it is taken as level with them, which narrows the chemical potentials' range or fixes them. From its element at 0 K, whatever else that would form, it costs 0.13 eV less.", "Where Ag has a partly filled d or f shell, its levels are less sure, since r²SCAN misplaces such a shell.", "Only its likeliest places were calculated, so a lower one may have been missed. Only the nearest neighbours are listed, so longer bonds may be left out.", "The remaining notes are on the crystal's structure and ground state.", "r²SCAN+rVV10 puts Cu's and Ag's filled d levels too high, so such a compound's gap is typically 1 to 2 eV too narrow, and can close.", "With spin–orbit coupling a gap in r²SCAN+rVV10 is usually too narrow, so it needn't be nearer the real one than the gap without."], "caution": "Some of these results are doubtful; see the notes after them.", "values": {"host_band_gap_eV": 2.03, "stable_charges": null, "transition_levels": [{"charges": "+1/0", "above_valence_band_eV": null, "below_conduction_band_eV": null}, {"charges": "0/-1", "above_valence_band_eV": null, "below_conduction_band_eV": null}], "formation_energy_with_fermi_level_at_valence_band_top_eV": {"+1": -0.64, "0": null, "-1": 2.94}, "formation_energy_with_fermi_level_in_mid_gap_eV": null, "growth_for_these_energies": {"chemical_potentials_from_elements_at_0_K_eV": {"Ag": -0.13}, "in_equilibrium_with": ["the phases into which the crystal would decompose, in its place", "solid AgI from the Materials Project", "solid HgI₂ from the Materials Project", "solid HgI from the Materials Project"]}, "unpaired_electrons": {"+1": 0, "0": 1, "-1": 0}}, "structure": {"cell": {"a": 6.369, "c": 6.322}, "sites": [["Ag", "2e", 0.5, 0, 0], ["Hg", "1b", 0.5, 0.5, 0.5], ["I", "4n", 0.2319, 0.2319, 0.2668]], "relaxed_in": "r²SCAN+rVV10", "starting_structure": "a calculated one from the Materials Project"}, "ground_state": {"method": "r²SCAN+rVV10", "program": "our DFT code", "energy_above_hull_meV_per_atom": 9, "magnetic_order": "none"}, "notes_on_the_results": {"notes": ["Aligned by the mean electrostatic potential, HSE06's valence-band top lies 0.41 eV below r²SCAN+rVV10's, and its conduction-band bottom 0.28 eV above r²SCAN+rVV10's, whose gap is 1.34 eV with the supercell's settings. These values leave out spin–orbit coupling, which narrows the ground state's gap by 0.22 eV. Unless it is said below, a deep level stays put while those edges move, so its depth changes by that edge's shift.", "The charges' crossing (+1/−1) lies 1.79 eV above the valence-band top.", "At a charge of +1, it has 4 I at 2.85 Å. At a charge of −1, it has 1 Hg at 2.70 Å, 3 I at 2.89 to 3.01 Å and 2 Ag at 2.92 Å. At a charge of 0 the defect has the localised electron. 34% of its orbital is on one Hg, with 41% in all on three I nearby. The Hg's 4 bonds to I, of 2.80 to 2.94 Å, lengthen by between 0.23 and 0.61 Å. The Hg moves 0.99 Å relative to those neighbours.", "The following capture's numbers are only for information, and aren't settled, since the energy of one of its two charges isn't. At a charge of 0 the defect can capture a hole from the valence-band top, which frees 1.65 eV. The atoms then move, by 20.3 amu^½ Å in mass-weighted distance, and give 0.80 eV to phonons, so the emission peaks at 0.85 eV. Of that relaxation, 0.10 eV is the correction for the cell's size, mostly for the ions' polarisation beyond it. The motion and its forces are only those within the cell. By the forces that set off that motion, the phonons' mean energy is 7 meV, and so the Huang–Rhys factor is 114. That makes the band 0.18 eV wide at half its height in the cold, and 0.48 eV at 300 K. The two states' parabolas cross 0.23 eV up, which is the classical barrier to capture without light. Any error in HSE06's gap passes into these energies.", "At a charge of 0 the electron is loosely trapped. In our tests such ones came out up to 1.1 eV deeper than in HSE06, so that charge's energy and levels aren't settled. That charge may be the lowest in mid-gap, so the energy there isn't settled.", "These numbers aren't settled, and are only for information. The charges that came out stable are +1, 0 and −1. With the Fermi level at the valence-band top, the formation energy came out at 1.01 eV at a charge of 0. A localised carrier's energy is from an orbital of the distorted cell without it, and moves with its band edge from r²SCAN to HSE06. Counted from the valence-band top, the runs put the level (+1/0) at 1.65 eV and the level (0/−1) at 1.92 eV. In mid-gap the formation energy came out at 0.37 eV.", "With the Fermi level less than 0.64 eV above the valence-band top its energy is below zero, so it would form until it had pushed the Fermi level back.", "Another form of this crystal is 4 meV per atom lower, so this one may be unstable to a distortion that this supercell can't hold."], "on_the_method": {"known_error": "This sort of defect wasn't checked systematically, but donors' levels deeper than 0.1 eV were 0.4 eV from measured ones on average, and anion vacancies' 0.6 eV; formation energies were 0.5 eV off for Schottky and Frenkel pairs, nearly all in halides, and a like calculation of neutral oxygen vacancies was 0.8 eV off."}}, "run_times": {"this_property": ["Our DFT code, r²SCAN single point, 2 runs (7 atoms): 8 s (36 k-points) and 16 s (150 k-points) on 4 vCPUs (AMD EPYC).", "Our DFT code, r²SCAN single point with band energies, 2 runs (7 atoms, 36 k-points): 8 s (bands at 3 k-points) and 19 s (bands at 46 k-points) on 4 vCPUs (AMD EPYC).", "Our DFT code, HSE06 single point with band energies (7 atoms, 54 k-points, bands at 2 k-points): 78 s on 16 vCPUs (Intel Xeon).", "Our DFT code, r²SCAN single point with band energies (7 atoms, 5×5×5 k-mesh, bands at 4 k-points): 14 s on 4 vCPUs (Intel Xeon).", "Our DFT code, r²SCAN DFPT Γ-point phonons, permittivity and Born charges with their ground state (7 atoms, 5×5×5 k-mesh, further k-points of its own for the field's response): 60 s on 16 vCPUs (Intel Xeon).", "pydefect, finite-size charge corrections, 17 runs: 2 to 4 s each on 4 vCPUs, summing to 37 s.", "Its runs, timed or not, include those on the perfect crystal, and any on an element, but not those behind its hull of competing phases."]}}